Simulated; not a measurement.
{"material": "amorphous H₅₀Si₃₂N₁₈ at 1.859 g/cm³", "nominal_atomic_percent": {"H": 50.0, "N": 18.0, "Si": 32.0}, "how_its_cells_were_made": "Learned potentials (NEPs) cooled 6 melts of about 155 atoms (starting temperature 2700 to 3400 K) at 6.1 to 30 K/ps, at the stated density. Of several coolings of each, the amorphous one of lowest energy was annealed by the learned potential PET-MAD. The amorphous ones were 6 from the NEP fitted to PBEsol. VASP, in r²SCAN+rVV10 without spin, then relaxed each glass's atoms at 0 K. Springs hindered gas molecules from forming while it was hot. The density is an input. So fast a quench leaves far more dangling bonds than a real film has, and the composition may really crystallise or unmix.", "remarks": ["Some of these results are doubtful; see the notes after them."], "cell": "Number 2 of 4. One cell's values scatter about the glass's.", "atoms_in_the_cell": {"H": 78, "N": 28, "Si": 50}, "structure": {"method": "A learned potential's quench, last relaxed in r²SCAN+rVV10 by our DFT code.", "cubic_cell_side_angstrom": 11.876, "positions_angstrom": {"H": [[6.3, 2.65, 3.02], [7.48, 7.34, 7.82], [9.27, 11.61, 5.67], [0.27, 2.49, 4.31], [11.19, 1.22, 9.76], [6.26, 4.83, 11.29], [7.02, 8.4, 0.08], [11.52, 7.21, 7.04], [3.38, 6.39, 1.97], [4.33, 3.55, 2.23], [9.87, 11.35, 11.14], [7.9, 10.96, 3.88], [0.27, 5.36, 10.34], [4.13, 5.53, 0.04], [7.59, 11.32, 1.81], [5.73, 10.38, 1.89], [1.68, 1.59, 2.59], [10.97, 10.46, 3.96], [3.52, 9.17, 7.7], [6.37, 0.34, 0.7], [7.18, 2.79, 0.06], [10.82, 3.65, 5.63], [1.98, 0.85, 0.41], [6.45, 6.55, 1.08], [1.44, 2.37, 10.83], [11.4, 0.6, 3.05], [8.06, 5.46, 9.1], [8.37, 1.63, 1.19], [1.42, 9.47, 10.28], [10.31, 3.95, 9.53], [2.63, 6.8, 10.59], [4.14, 6.38, 7.89], [1.67, 4.92, 2.73], [5.95, 6.73, 4.01], [4.39, 7.69, 5.53], [8.68, 7.15, 10.82], [0.67, 2.53, 9.01], [2.68, 2.88, 4.22], [3.46, 9.31, 10.11], [8.56, 5.35, 5.35], [2.38, 7.11, 4.31], [1.99, 7.06, 7.6], [2.59, 4.0, 8.52], [8.62, 7.63, 6.29], [10.31, 2.39, 7.8], [6.02, 8.52, 9.07], [3.9, 1.07, 1.84], [6.9, 8.11, 2.77], [9.77, 2.42, 3.94], [3.55, 3.47, 10.62], [10.53, 8.3, 5.03], [0.99, 4.94, 5.08], [4.32, 5.33, 5.01], [8.42, 4.01, 2.87], [10.31, 6.26, 8.85], [9.5, 4.55, 7.35], [5.39, 3.7, 7.23], [0.62, 5.47, 7.28], [0.54, 8.53, 4.18], [3.37, 4.13, 6.19], [9.11, 10.27, 1.93], [10.93, 1.17, 0.78], [8.35, 6.17, 2.87], [9.95, 5.56, 11.33], [8.25, 4.94, 0.76], [0.79, 10.68, 0.32], [7.85, 3.44, 9.68], [6.03, 9.77, 4.17], [2.04, 4.69, 11.29], [4.03, 11.08, 9.22], [9.85, 2.98, 11.53], [9.61, 0.32, 2.81], [9.22, 2.13, 6.08], [2.14, 0.7, 9.61], [10.78, 6.05, 5.5], [5.64, 9.3, 6.43], [10.34, 9.94, 6.7], [2.84, 3.0, 0.88]], "N": [[7.03, 0.95, 10.12], [9.19, 0.12, 8.61], [10.98, 9.99, 9.22], [4.44, 1.78, 5.81], [11.73, 0.21, 7.35], [11.24, 8.89, 1.86], [0.1, 6.18, 1.06], [3.42, 10.67, 0.55], [0.94, 9.46, 7.27], [1.51, 10.54, 2.8], [11.52, 7.83, 11.18], [1.91, 8.42, 1.14], [4.1, 11.44, 3.81], [2.73, 9.63, 5.24], [1.47, 0.29, 4.89], [8.25, 9.65, 10.06], [11.01, 4.63, 3.27], [1.69, 2.34, 6.68], [2.63, 11.64, 7.24], [4.45, 8.03, 0.17], [6.62, 10.94, 8.16], [5.69, 10.4, 10.8], [4.28, 1.79, 8.59], [6.94, 1.67, 7.34], [0.22, 4.67, 7.74], [0.28, 3.51, 0.96], [4.44, 1.08, 11.16], [4.03, 8.66, 3.01]], "Si": [[5.68, 4.07, 2.57], [3.38, 8.19, 4.57], [7.49, 0.51, 8.52], [10.67, 2.63, 0.85], [6.79, 5.14, 0.77], [10.63, 1.08, 8.39], [3.29, 0.35, 8.73], [8.27, 0.64, 2.3], [2.47, 10.96, 4.17], [5.01, 10.08, 3.13], [6.62, 9.8, 9.47], [3.48, 7.81, 1.58], [6.27, 10.65, 6.47], [4.58, 2.54, 10.15], [6.87, 2.67, 10.48], [9.05, 8.38, 5.09], [4.09, 6.65, 10.92], [5.92, 0.17, 11.19], [1.33, 0.68, 6.56], [11.39, 4.82, 4.95], [11.32, 6.1, 11.32], [9.53, 8.93, 1.52], [1.89, 10.16, 1.16], [0.35, 4.84, 2.07], [0.34, 7.86, 0.91], [7.79, 2.48, 6.02], [11.43, 10.39, 7.58], [0.19, 8.76, 9.86], [9.8, 3.45, 2.87], [5.08, 0.38, 5.01], [0.71, 1.25, 3.64], [8.38, 8.49, 11.38], [4.26, 9.59, 11.32], [5.71, 5.36, 4.52], [1.34, 3.39, 8.02], [8.29, 10.56, 5.27], [0.08, 9.6, 3.27], [7.01, 5.96, 8.17], [0.73, 7.82, 7.84], [9.56, 10.74, 9.82], [6.95, 1.45, 4.02], [1.71, 3.37, 11.87], [10.51, 4.86, 8.38], [4.86, 5.6, 8.98], [7.37, 4.82, 6.09], [2.54, 9.94, 6.92], [8.29, 7.65, 3.02], [5.26, 2.24, 7.28], [3.42, 0.56, 0.55], [3.02, 2.8, 5.65]]}}, "density": {"method": "It's an input.", "g_per_cm3": 1.86}, "pressure": {"method": "The static pressure at that density, in r²SCAN+rVV10 by our DFT code.", "known_error": "It was within 1.5 GPa of VASP's in 19 films. It depends on the quench, and isn't a prediction of a deposited film's stress.", "gpa": 2.7}, "thermal_conductivity": {"method": "Calculated by the harmonic theory of Allen and Feldman, in r²SCAN+rVV10 without spin, by our plane-wave PAW DFT code. That relaxed the cell's atoms again at its volume, to 0.003 eV/Å, and found its force constants by perturbation theory, at 500 eV and the k-point (¼, ¼, ¼). They were interpolated to 4×4×4 wavevectors. The long-ranged forces of the Born charges are left out in this cell, where the filled and empty levels at that k-point, which may be a defect's, lie within 0.5 eV, and the levels there are smeared by 0.05 eV. A mode's diffusivity sums its couplings to the others by the heat flux, and we gave that sum's delta function a Gaussian's standard deviation of 1.5 meV, which is four spacings of the lower half of the modes. The modes have Bose–Einstein statistics, and the structure is frozen at every temperature. Anharmonicity, the long free paths of sound waves, any electrons' heat and a film's interfaces are left out.", "known_error": "It failed its check, and can read far too low. For 17 films of silicon nitride, silicon and carbon at room temperature, it gave a median 0.7 of the measured value, and 0.4 to 1.0 for eight in ten. It told them apart no better than one constant does. Hydrogenated silicon came out at a third of the measured value, and a bulk diamond-like carbon at under a tenth. Three carbon films read 0.8 to 1.5 at room temperature, and 0.4 to 0.9 at 100 K.", "cautions": ["Some of these results are doubtful; see the notes after them."], "at_300_k_w_per_m_k": 0.536, "along_x_y_and_z_at_300_k_w_per_m_k": [0.52, 0.471, 0.618], "by_temperature_w_per_m_k": {"100 K": 0.287, "150 K": 0.379, "200 K": 0.445, "250 K": 0.496, "300 K": 0.536, "400 K": 0.593, "500 K": 0.63, "600 K": 0.653}, "notes_on_the_results": {"cautions": ["In this cell, some interpolated modes away from Γ are imaginary, and are left out."]}}, "notes_on_the_results": {"remarks": ["At this density 2 of the 6 melts ended with a large hole, or with no network that runs through the cell in all three directions, and are left out.", "The cells together hold free molecules, which a real film might lose: 2 H4Si."]}, "run_times": ["r²SCAN+rVV10 relaxation, perturbation theory and Allen–Feldman sums in our DFT code (156 atoms): 1,995 s on 16 vCPUs (AMD EPYC)."]}